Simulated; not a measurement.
{"formula": "BaSi6ON8", "space_group": "Imm2", "property": "point defect", "of": {"defect": "N on Si's site", "site": ["Si", "8e", 0.1959, 0.3406, 0.9653]}, "method": {"name": "r²SCAN supercell at one k-point, searched from several starting structures in PBEsol, corrected for its size, and set against HSE06's band edges", "program": "VASP 6.6.1, with our DFT code for the band edges and the permittivity, and pydefect 0.10.1 for the correction", "known_error": "This sort of defect wasn't checked systematically, but donors' levels deeper than 0.1 eV were 0.4 eV from measured ones on average, and anion vacancies' 0.6 eV, and localised holes were up to 0.8 eV too deep; formation energies were 0.5 eV off for Schottky and Frenkel pairs, nearly all in halides, and a like calculation of neutral oxygen vacancies was 0.8 eV off."}, "notes": ["N₂ and O₂ are taken as no richer than at 1000 K and 1 bar, and all else is at 0 K.", "The remaining notes are on the crystal's structure and ground state.", "The gap in r²SCAN is typically 20 to 30% too narrow, by our tests."], "caution": "Some of these results are doubtful; see the notes after them.", "structure": {"cell": {"a": 8.12, "b": 9.717, "c": 4.841}, "sites": [["Ba", "2a", 0, 0, 0], ["Si", "4d", 0, 0.339, 0.4615], ["Si", "8e", 0.1959, 0.3406, 0.9653], ["O", "2b", 0, 0.5, 0.379], ["N", "4c", 0.2282, 0, 0.4356], ["N", "4d", 0, 0.3121, 0.8111], ["N", "8e", 0.1747, 0.2776, 0.3037]], "relaxed_in": "r²SCAN", "starting_structure": "a calculated one from the Materials Project"}, "values": {"host_band_gap_eV": 5.62, "stable_charges": [1, 0, -1, -2, -3], "further_charges_may_be_stable": true, "transition_levels": [{"charges": "+1/0", "above_valence_band_eV": null, "below_conduction_band_eV": null}, {"charges": "0/-1", "above_valence_band_eV": 1.67, "below_conduction_band_eV": 3.96, "kind": "hole localised at the defect"}, {"charges": "-1/-2", "above_valence_band_eV": 2.96, "below_conduction_band_eV": 2.66}, {"charges": "-2/-3", "above_valence_band_eV": 4.04, "below_conduction_band_eV": 1.58}], "formation_energy_with_fermi_level_at_valence_band_top_eV": {"+1": 7.58, "0": 8.52, "-1": 10.19, "-2": 13.15, "-3": 17.19}, "formation_energy_with_fermi_level_in_mid_gap_eV": 7.38, "growth_for_these_energies": {"favours_the_defect": "most", "chemical_potentials_from_elements_at_0_K_eV": {"N": -1.03, "Si": -1.71}, "in_equilibrium_with": ["N₂ gas at 1000 K and 1 bar", "solid BaSi₇N₁₀ from the Materials Project", "solid BaSi₂O₂N₂ from the Materials Project"]}, "opposite_growth": {"chemical_potentials_from_elements_at_0_K_eV": {"N": -2.27, "Si": 0.0}, "in_equilibrium_with": ["elemental Si", "solid BaSi₂O₂N₂ from the Materials Project", "solid BaSi₆N₈ from the Materials Project"], "adds_to_formation_energy_eV": 2.96}, "unpaired_electrons": {"+1": 0, "0": 1, "-1": 0, "-2": 1, "-3": 0}, "capture_of_a_carrier": {"charge_before": -2, "captures": "hole", "zero_phonon_line_eV": 2.96, "relaxation_energy_eV": 1.45, "mean_phonon_energy_meV": 71, "huang_rhys_factor": null, "classical_barrier_to_nonradiative_capture_eV": 0.4, "emission_peak_if_radiative_eV": 1.52, "emission_width_at_300_K_eV": 0.8}}, "ground_state": {"method": "r²SCAN", "program": "our DFT code", "energy_above_hull_meV_per_atom": 0, "magnetic_order": "none"}, "notes_on_the_results": {"notes": ["Charges from +1 to −3 were calculated, in a supercell of 64 atoms whose images lie 9.5 Å apart. There, at one mean-value k-point, away from Γ, VASP relaxed 20 defect structures with PBEsol, and then, with r²SCAN, the best at each charge that the defect held. A relaxation stops, often at its first step in the second functional, once it is predicted to gain under 4 meV more in the first or 8 meV in the second, and that gain is counted. One that runs out of steps may have up to 50 meV left. The size correction (after Kumagai and Oba) uses a static permittivity of 11.3 to 11.9 by axis. Of two sites it is on the one that is lowest at a charge of +1, by 0.05 eV in PBEsol. Its other charges were started only there, and on another site its levels may differ.", "Aligned by the mean electrostatic potential, HSE06's valence-band top lies 0.66 eV below r²SCAN's, and its conduction-band bottom 0.19 eV above r²SCAN's, whose gap is 4.77 eV with the supercell's settings. Unless it is said below, a deep level stays put while those edges move, so its depth changes by that edge's shift.", "The level (+1/0) isn't settled, since if the localised hole comes out too deep, it comes out too near the valence band. The crossing (+1/−1) doesn't depend on that, and lies 1.30 eV above the valence-band top. At the level (0/−1) the hole is localised on a pair of N that were 2.61 Å apart. Its energy is taken from the orbital that it empties, in the distorted cell with that orbital filled, since r²SCAN would spread it out, and moves with the valence-band top from r²SCAN to HSE06. In our tests holes that spread this far over their neighbours came out 0.2 to 0.3 eV too deep in a cell of the usual size.", "At a charge of +1, it has 3 N at 1.26 to 1.44 Å, where Si had 4 N at 1.67 to 1.78 Å (of which 1 N is now 2.48 Å away), and lies 0.5 Å off the site. At a charge of −1, it has 2 N at 1.29 to 1.37 Å, where Si had 4 N at 1.67 to 1.78 Å (of which 2 N are now 2.61 to 3.17 Å away), and lies 1.2 Å off the site. At a charge of −2, with one unpaired electron and 61% of the atoms' spin on one N, it has 1 N at 1.19 Å, where Si had 4 N at 1.67 to 1.78 Å (of which 3 N are now 2.72 to 3.51 Å away), and lies 1.7 Å off the site. At a charge of −3, it has 1 N at 1.25 Å, where Si had 4 N at 1.67 to 1.78 Å (of which 3 N are now 2.94 to 3.79 Å away), and lies 2.0 Å off the site. At a charge of 0 the defect has the localised hole. It is shared by two N, which close from 2.61 to 2.39 Å and hold 30% and 28% of its orbital.", "At a charge of −2 the defect can capture a hole from the valence-band top, which frees 2.96 eV. The atoms then move, by 9.1 amu^½ Å in mass-weighted distance, and give 1.45 eV to phonons, so the emission peaks at 1.52 eV. Of that relaxation, 0.31 eV is the correction for the cell's size, mostly for the ions' polarisation beyond it. The motion and its forces are only those within the cell. By the forces that set off that motion, the phonons' mean energy is 71 meV, and so the Huang–Rhys factor is 20. That makes the band 0.75 eV wide at half its height in the cold, and 0.80 eV at 300 K. The two states' parabolas cross 0.40 eV up, which is the classical barrier to capture without light. Any error in HSE06's gap passes into these energies. Stiff modes rule the phonons' mean energy, and far softer ones the atoms' motion, so that Huang–Rhys factor can't be trusted. The hole is taken from its band's edge, though by this method it first traps itself in this crystal, by 0.46 eV, which would lower the zero-phonon line by as much. In our tests in GaN, this method's emission peaks were 0.15 to 0.9 eV too low.", "A separate search, for the crystal's doping limits, found this defect lower, with a formation energy at the valence-band top of 22.10 eV at a charge of −4, 27.07 eV at −5 and 37.89 eV at −7, though perhaps on another site. So a stable charge or a level may be missing or wrong here. By this method a hole also traps itself in the perfect crystal, by 0.46 eV, so no more than the rest of its depth binds it to the defect.", "These numbers aren't settled, and are only for information. Counted from the valence-band top, the runs put the level (+1/0) at 0.94 eV.", "The size correction reaches 2.4 eV, so the energy at a charge of −3 is less sure. At a charge of −3 it has moved so far that it is really an interstitial beside a vacancy. Only the nearest neighbours are listed, so longer bonds may be left out. HSE06 often makes so wide a gap too narrow, by a few tenths of an eV or, in the widest, by over 2 eV, so levels may lie further from one edge or both than is given, and one just inside the true gap may be missed. The edges' error also passes into the formation energies of charged states, and of those with a shallow or localised carrier."]}, "run_times": {"this_property": ["Our DFT code, r²SCAN single point (16 atoms, 45 k-points): 7 s on 4 vCPUs (AMD EPYC).", "Our DFT code, HSE06 single point with band energies (16 atoms, 32 k-points, bands at 3 k-points): 35 s on 16 vCPUs (AMD EPYC).", "Our DFT code, r²SCAN single point with band energies (16 atoms, 108 k-points, bands at 4 k-points): 18 s on 4 vCPUs (AMD EPYC).", "Our DFT code, r²SCAN DFPT Γ-point phonons, permittivity and Born charges with their ground state (16 atoms, 45 k-points, further k-points of its own for the field's response): 31 s on 16 vCPUs (AMD EPYC).", "pydefect, finite-size charge corrections, 29 runs: 1 to 2 s each on 4 vCPUs, summing to 53 s.", "Its runs, timed or not, include those on the perfect crystal, and any on an element, but not those behind its hull of competing phases."]}}